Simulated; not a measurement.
{"formula": "La3ONTe2", "space_group": "Pnma", "property": "refractive index and optical absorption", "method": {"name": "r²SCAN+rVV10 by independent particles, moved to HSE06's gap, without excitons, local fields, phonons or spin–orbit coupling", "program": "dft", "known_error": "In our tests on 54 crystals with direct gaps over 1.2 eV, it missed the refractive index measured below the gap by 3% on average, while Abbe numbers were about a quarter too high, and absorption near the edge was often only half the measured."}, "notes": ["If p, d or f levels of Te form a band edge, spin–orbit coupling mixes them, which can brighten a weak or forbidden transition, though not one that parity forbids, and can shrink the spread between polarisations. r²SCAN+rVV10 misplaces the f levels of La, so the transitions from or to them are unreliable.", "The onsets share the error of HSE06's gap. In our tests on 150 semiconductors to which it gave 1 to 4 eV, HSE06 missed the measured gap by 0.3 eV on average, and was up to about 1 eV too narrow in ionic ones.", "Coordinates of k are in the reciprocal axes of the conventional cell.", "The remaining notes are on the crystal's structure and ground state.", "The gap in r²SCAN+rVV10 is typically 20 to 30% too narrow, by our tests.", "With spin–orbit coupling a gap in r²SCAN+rVV10 is usually too narrow, so it needn't be nearer the real one than the gap without."], "caution": "Some of these results are doubtful; see the notes after them.", "values": {"refractive_index_at_long_wavelengths": 2.64, "electronic_permittivity": 6.96, "refractive_index_at_589_nm": 3.03, "refractive_index_at_589_nm_by_polarisation": {"along a": 2.93, "along b": 3.27, "along c": 2.88}, "birefringence_at_long_wavelengths": 0.037, "birefringence_at_589_nm": 0.393, "abbe_number": null, "onset_of_direct_absorption_at_1_per_μm_eV": 2.17, "onset_above_band_gap_eV": 0.17, "onset_of_direct_absorption_at_10_per_μm_eV": 2.84, "direct_absorption_at_589_nm_per_μm": 0.76, "efficiency_of_an_ideal_solar_cell_0.5_μm_thick_by_direct_absorption_percent": 19.4}, "structure": {"cell": {"a": 13.969, "b": 4.268, "c": 12.632}, "sites": [["La", "4c", 0.0261, 0.25, 0.1214], ["La", "4c", 0.1908, 0.25, 0.8502], ["La", "4c", 0.3941, 0.25, 0.1116], ["O", "4c", 0.0413, 0.25, 0.9321], ["N", "4c", 0.3708, 0.25, 0.2862], ["Te", "4c", 0.2749, 0.25, 0.5721], ["Te", "4c", 0.4351, 0.25, 0.8453]], "relaxed_in": "r²SCAN+rVV10", "starting_structure": "a guess, made by putting other elements into another crystal's structure, and relaxing or resizing it with learned potentials"}, "ground_state": {"method": "r²SCAN+rVV10", "program": "dft", "energy_above_hull_meV_per_atom": 12, "magnetic_order": "none"}, "notes_on_the_results": {"notes": ["Every transition is moved up by 0.33 eV, which makes the least direct gap 2.02 eV, as in HSE06. That is also its band gap, to within 0.02 eV.", "The transition across r²SCAN+rVV10's least direct gap, at a point near k = (0, 0, 0.33), is weak: its Kane energy 2|p|²/m is 0.18 eV, as a mean over polarisations (0.00 along a, 0.53 along b and 0.00 along c). That is summed over the 2 transitions within about 0.03 eV of the lowest. The first transition at that point whose mean Kane energy is 1 eV or more lies 0.24 eV higher.", "Some polarisation reaches 1 per μm at 2.04 eV, and at 2.52 eV all of them do, a spread of 0.48 eV. By axis, it is first reached at 2.43 eV along a, 2.04 eV along b and 2.52 eV along c. In between, the strongest absorption falls back to 1.8 per μm, at 2.14 eV.", "Up to 9 eV, the mean ε₂, smoothed by 0.1 eV, has a peak of 10 at 4.6 eV.", "Light of 589 nm lies above the direct gap, so the index there is the real part of a complex one, which we haven't tested and which can change fast with the wavelength. The mean index rises by 0.0936 from 656 to 486 nm, for an Abbe number of 21.7, which doesn't count, since the crystal absorbs at or near those wavelengths.", "The mean indices, the absorption, its onsets and the efficiency are from n and k averaged over the three principal polarisations, whose permittivities are the eigenvalues of the complex tensor. The electronic permittivity is the mean of those eigenvalues in the static limit, and so needn't be the mean index squared. At 589 nm the three polarisations have indices of 2.88, 2.93 and 3.27, and coefficients 4πk/λ of 0.01, 0.02 and 2.2 per μm. Where the polarisations differ much, a real film or powder can be far from their mean, depending on its grains' size and orientation.", "Sunlight (AM1.5G) offers 14.4 mA/cm² above the band gap of 2.01 eV, of which a film 500 nm thick on a mirror, with no reflection at its front, absorbs 12.4. With only the radiative loss of a perfect absorber with that gap, a film's efficiency would be 19.4%.", "Spin–orbit coupling, which is left out, narrows the least direct gap by 0.18 eV, and may move the onsets by as much. The absorption at 589 nm could then be much stronger.", "The remaining notes are on the crystal's structure and ground state.", "The ground state's band edges weren't searched for again with spin–orbit coupling, so its gap with that may be too wide."]}, "run_times": {"this_property": ["HSE06 single point with band energies (28 atoms, 12 k-points, bands at 6 k-points): 39 s on 32 vCPUs (Intel Xeon).", "r²SCAN+rVV10 single point with independent-particle optics (28 atoms, 24 k-points, 431 bands, k·p interpolation between the k-points): 5.7 min on 4 vCPUs (AMD EPYC).", "r²SCAN+rVV10 single point with independent-particle optics (28 atoms, 24 k-points, 1 k-point for the optics, 194 empty bands): 40 s on 16 vCPUs (AMD EPYC).", "Together these used 54 vCPU-minutes."]}}